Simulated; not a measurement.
{"film": "amorphous Ga–Zn oxide (Ga:Zn = 5:1)", "defect": "an oxygen vacancy", "method": "Plane-wave PAW DFT in VASP 6.6.1, with the potentials In_d, Ga_d_GW, Zn, O and H, at 450 eV, in a periodic amorphous cell of about 72 metal atoms, made self-consistent at the one k-point (¼, ¼, ¼). Each run begins with a rough one in PBEsol, which in a charged cell gives a BRMIX warning, as it starts from neutral atoms. Every run is a single point at a structure that r²SCAN relaxed in our DFT code, in a cell that a learned potential had quenched. A defect's structure is a minimum from a search about one site. It needn't be the lowest there, nor its charge the stable one. The cell has one defect for about 100 O, and a uniform background cancels any charge. Its O are matched to the perfect film's by the least movement, which also names any vacant site, and a distance from the defect is from the nearest of that site and its H. r²SCAN and LAK are meta-GGAs, and HSE06 is a screened hybrid. A shift is a core electron's binding energy, as XPS sees it, less its element's mean in the perfect cell. An initial-state shift has no hole, and is that of the depth of r²SCAN's 1s level, for the metals too. A shift with the hole comes from the cost in total energy of taking an electron from one atom's O 1s, In 3d, Ga 2p or Zn 2p shell and out of the cell, while the valence electrons relax, without spin, and the atoms and the other core electrons are held. That cost less the 1s level's depth is set against its mean over eight O, or two atoms of that metal, drawn at random from the perfect cell, and the difference is added to the initial-state shift. A defect's cell is aligned with the perfect one on the levels of the half of the atoms that lie furthest from the defect. The atoms described are any hydroxyl's O, the nearest metal to any H on metal and, where electrons are trapped, the nearby metal or pair of metals whose spheres gain most s electrons in r²SCAN. Beside an H, those must also match the metals that hold the electrons in our DFT code. If that leaves no O or no metal, the most changed one is added, which is that within 4 Å whose 1s level the defect moves most, up or down. In, Ga and Zn count as bonded to O within 2.65, 2.35 and 2.5 Å, and to H within 2.45, 2.2 and 2.25, and H to O within 1.3.", "film's_making": "The film is modelled by 8 cubic, periodic and stoichiometric cells of 174 atoms, with no surface and no hydrogen of their own. A learned potential cooled each from a melt, at 10 K/ps from 1,900 to 700 K, at no pressure. r²SCAN relaxed the cells to zero pressure, though a cube keeps a shear stress of about 1 GPa, and aged them: it put a vacancy (neutral, and +2) or a proton at each O, or a hydride beside each metal atom, relaxed, undid that and relaxed again, and kept any form that was over 0.04 eV lower with no O–O or metal–metal bond. A wider search can still find lower ones. A sputtered or ALD film isn't made so, and its structure may differ.", "known_errors": "An initial-state shift can have the wrong sign beside a defect: in our first 450 or so defects, r²SCAN's hole added 0.4 to 1.0 eV at a hydroxyl, and took 0.3 to 1.0 eV from a metal with trapped electrons, 0.2 ± 0.1 from a hydride's metal and 0.1 ± 0.2 from an O beside a vacancy. Beside a charged defect that was alone, with no free carriers, the shifts would be roughly 0.2 eV higher for each positive charge and lower for each negative one, which can be 100% of them, and that isn't added. The few drawn atoms leave the zero of the shifts with a hole unsure by about 0.04 eV, or 8% of a shift of 0.5 eV. In five defects' cells, a cutoff of 600 eV or four k-points moved r²SCAN's shifts by at most 0.01 eV, or 2% of their mean size. Between gases, such shifts were within about 5% of those of PySCF with all electrons, though each metal had only two or three gases. No larger cell was tried, and no second code has repeated a film.", "lab_check": "Against hydroxyls' measured O 1s shifts in eight crystalline hydroxides and oxyhydroxides, r²SCAN's were 14% (0.16 eV) off on average, mostly too small, which passes our bar of 25%. LAK's and HSE06's were 12% off. In amorphous InGaZnO₄, ZnGa₂O₄ and ZnAl₂O₄, seven separations of O 1s from a metal's line, less the same in that metal's own oxide, were 92% (0.23 eV) off in r²SCAN, which misses that bar, though the sources themselves scatter by 0.1 to 0.3 eV. The shifts of metal–metal bonds in GaSe and InSe had the right sign and were 33% too small, but are too few for a test. No shift at a vacancy or a hydride was checked.", "series": "XPS shifts: oxygen vacancies in amorphous Ga–Zn oxide (Ga:Zn = 5:1)", "cell": {"name": "cell 3, site 92", "atoms_with_no_defect": "Ga60 Zn12 O102", "side_Å": 12.83, "film's_density_g/cm³": 5.2}, "charge": "+2", "metals_about_the_vacant_site_in_the_perfect_film": "Ga3", "atoms_within_4_Å_of_the_defect_or_described_below,_by_their_numbers_in_this_cell,_xyz_in_Å": "the vacant site: 0.00 0.00 0.00; O 112: 1.91 -0.04 0.22; Ga 33: 0.92 1.01 1.43; Ga 34: -1.97 -0.04 0.60; O 129: -0.89 1.14 1.48; O 153: 0.90 2.33 -0.35; O 111: -2.06 -1.68 -0.38; Ga 52: 1.99 -1.79 -0.33; Ga 2: 2.36 1.39 -0.90; O 88: 0.72 -2.74 0.58; O 91: 0.75 -0.21 2.93; O 128: -3.03 0.98 -0.50; O 82: -2.28 -0.79 2.29; Ga 49: -1.01 -3.17 0.13; O 125: 2.11 0.89 -2.62; Ga 40: -1.03 0.00 3.43; Ga 37: 0.15 3.12 -1.84; O 159: 2.08 2.19 2.27; O 147: 2.52 -1.90 -2.10; O 168: -1.16 2.28 -2.87", "about_this_form": ["The film doesn't go back once this defect is undone, so its changes include a lasting rearrangement."], "atoms": [{"line": "O 1s of atom 112", "is": "the most changed O within 4 Å", "neighbours_(and_how_many_O_each_metal_has)": "Ga at 1.84 Å (4 O), Ga at 1.87 Å (4 O), Ga at 1.88 Å (5 O)", "from_the_defect_Å": 1.93, "in_the_perfect_film": "Ga at 1.86 Å (4 O), Ga at 1.92 Å (5 O), Zn at 2.09 Å (5 O), Ga at 2.20 Å (6 O)", "moved_from_there_Å": 0.62, "initial-state_shift_in_r²SCAN_eV": 0.44, "of_which_the_change_from_the_perfect_film_eV": 0.6, "shift_with_the_hole_eV": {"r²SCAN": 0.61, "LAK": 0.63, "HSE06": 0.63}}, {"line": "Ga 2p of atom 34", "is": "the most changed metal within 4 Å", "neighbours": "O at 1.82, 1.83, 1.87 and 1.92 Å; nearest metal Ga at 2.98 Å", "from_the_defect_Å": 2.06, "in_the_perfect_film": "O at 1.78, 1.86, 1.90 and 1.90 Å; nearest metal Ga at 3.07 Å", "moved_from_there_Å": 0.54, "initial-state_shift_in_r²SCAN_eV": 0.6, "of_which_the_change_from_the_perfect_film_eV": 0.34, "shift_with_the_hole_eV": {"r²SCAN": 0.63, "LAK": 0.63, "HSE06": 0.67}}], "other_atoms_within_4_Å": {"columns": "the atom (and its neighbours), its distance from the defect in Å, its initial-state shift in r²SCAN, and the change in that from the perfect film, in eV", "rows": ["Ga 33 (5 O, was 6 O) 1.98 -0.04 -0.08", "O 129 (Ga3Zn, was Ga2Zn) 2.07 -0.09 0.03", "O 153 (Ga3) 2.52 -0.30 -0.17", "O 111 (Ga3) 2.69 0.99 0.19", "Ga 52 (4 O, was 5 O) 2.70 0.19 0.25", "Ga 2 (4 O) 2.89 0.02 -0.13", "O 88 (Ga2Zn) 2.89 0.36 0.45", "O 91 (Ga3) 3.03 -0.01 -0.25", "O 128 (Ga3) 3.22 0.56 -0.10", "O 82 (Ga3) 3.33 0.25 -0.32", "Ga 49 (4 O) 3.33 0.47 0.08", "O 125 (Ga3) 3.48 0.19 -0.02", "Ga 40 (5 O, was 4 O) 3.58 -0.12 -0.30", "Ga 37 (4 O) 3.62 0.03 -0.05", "O 159 (Ga2Zn) 3.78 0.28 0.59", "O 147 (Ga3) 3.79 -0.29 0.20", "O 168 (Ga3) 3.84 -0.15 -0.08"]}, "initial-state_shifts_in_r²SCAN_of_the_cell's_101_O": {"mean_change_from_the_perfect_film_of_the_12_within_4_Å_eV": 0.09, "greatest_eV": {"here": 1.03, "at_the_same_sites_in_the_perfect_film": 0.97}, "number_over_+0.8_eV": {"here": 3, "at_the_same_sites_in_the_perfect_film": 2}}, "rough_addition_to_the_shifts_beside_the_defect_if_it_were_alone,_with_no_background_or_free_carriers,_as_a_point_charge_in_the_film's_calculated_static_permittivity_eV": 0.47, "mean_seconds_for_one_hole_on_16_vCPUs,_with_the_last_two_starting_from_r²SCAN's_orbitals": {"the start in PBEsol": 320, "r²SCAN": 351, "LAK": 362, "HSE06": 3177}, "run_times": ["r²SCAN ground state, with core levels and field gradients, in VASP, 2 runs (173 to 174 atoms): 489 to 633 s each on 16 vCPUs (Intel Xeon).", "single points with a core hole in r²SCAN, then LAK, then HSE06, in VASP, 2 runs (173 atoms): 3,563 to 4,860 s each on 16 vCPUs (AMD EPYC, Intel Xeon).", "LAK ground state, with core levels and field gradients, in VASP (173 atoms): 730 s on 16 vCPUs (Intel Xeon).", "HSE06 ground state, with core levels and field gradients, in VASP (173 atoms): 3,299 s on 16 vCPUs (AMD EPYC)."]}